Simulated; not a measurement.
{"series": "Ir on In's site in different crystals", "what_changes": "the host, in order of its band gap", "about": "These values are gathered from the members' own records, and the series may have further members that aren't given here. A pair of members is compared in the methods that have both. The methods disagree on it if two put it in opposite orders, each by more than any stated margin, and it's otherwise too close to tell if one is within that margin. Signs are counted likewise. A percentage is null where the mean size is within the margin. Agreement between methods doesn't show that they're right.", "quantities": [{"quantity": "the donor level, at which it stops being positive, in eV below the conduction-band bottom", "methods_and_checks": ["Each member is one guest atom in a supercell at one k-point, corrected for the cell's size, and usually by a larger cell in r²SCAN, which in narrow gaps has four. With VASP its structures were searched for in PBEsol and relaxed in r²SCAN, with rVV10 where that is named. The hybrids HSE06 and DD-RSH-CAM, in our DFT code, start mainly from those and from each other's, and r²SCAN's levels are set against HSE06's band edges, so the three aren't independent. Spin–orbit coupling is left out. Where an element has several sites, members may be on different ones. A value that isn't settled is left out, and the members' own records have further doubts. On 104 measured levels r²SCAN was 14% of the gap off on average, which passed our mark. It missed on 3d metals on a site and in Ge. On 105 measured levels HSE06 was 13% of the gap off on average, which passed our mark. It missed on 3d metals on a site, on interstitials and in Ge. On 98 measured levels DD-RSH-CAM was 16% of the gap off on average, which passed our mark. It missed on 3d metals on a site, on interstitials, in Ge, on single acceptors, on interstitial hydrogen and on 3d metals. The tests of the method as it's run here weren't blind: the calculation, and our rules for which values count, were refined after results on those cases had been seen, though nothing was fitted to them. In earlier blind tests against measurement, all three passed our mark on hydrogen and missed it on single donors, and r²SCAN passed it on 3d metals and missed it on single acceptors. A level in the gap is never negative, so the tally of signs says nothing here."], "members": [{"member": "InN (P6_3mc)", "note": "A hydrogen-like model gives it in each method.", "r²SCAN": 0.01, "HSE06": 0.0, "DD-RSH-CAM": 0.0}, {"member": "InSb (F-43m)", "r²SCAN+rVV10": 0.12, "HSE06": 0.24, "DD-RSH-CAM": 0.3}, {"member": "InAs (F-43m)", "note": "A spread carrier makes it less sure in HSE06 and DD-RSH-CAM. It isn't settled in r²SCAN+rVV10.", "HSE06": 0.0, "DD-RSH-CAM": 0.1}, {"member": "In3AlAs4 (P-43m)", "r²SCAN+rVV10": 0.49, "HSE06": 0.56, "DD-RSH-CAM": 0.68}, {"member": "InP (F-43m)", "r²SCAN+rVV10": 0.64, "HSE06": 0.7, "DD-RSH-CAM": 0.69}, {"member": "In2O3 (Ia-3)", "r²SCAN": 0.39, "HSE06": 0.47, "DD-RSH-CAM": 0.85}, {"member": "ZnInGaO4 (R3m)", "note": "It has no larger supercell.", "r²SCAN": 1.08, "HSE06": 1.11, "DD-RSH-CAM": 1.58}, {"member": "InAl3As4 (P-43m)", "r²SCAN": 1.28, "HSE06": 1.38, "DD-RSH-CAM": 1.46}, {"member": "InAlP2 (P-4m2)", "r²SCAN": 1.44, "HSE06": 1.56, "DD-RSH-CAM": 1.59}, {"member": "InAl3P4 (P-43m)", "r²SCAN": 1.34, "HSE06": 1.45, "DD-RSH-CAM": 1.52}, {"member": "InAl7N8 (Cm)", "r²SCAN": 2.09, "HSE06": 2.23, "DD-RSH-CAM": 2.5}], "agreement": {"margin": 0.05, "all methods": {"on_each_member's_sign": {"agree": 9, "disagree": 0, "too_close_to_tell": 2}, "on_each_pair's_order": {"agree": 48, "disagree": 4, "too_close_to_tell": 3}}, "DD-RSH-CAM against HSE06": {"on_each_member's_sign": {"agree": 9, "disagree": 0, "too_close_to_tell": 2}, "on_each_pair's_order": {"agree": 48, "disagree": 4, "too_close_to_tell": 3}, "mean_difference": 0.143, "mean_absolute_difference_as_percent_of_the_mean_size": 16.4, "mean_absolute_difference_in_changes_between_members_as_percent_of_their_mean_size": 20.5}, "r²SCAN against HSE06": {"on_each_member's_sign": {"agree": 6, "disagree": 0, "too_close_to_tell": 1}, "on_each_pair's_order": {"agree": 21, "disagree": 0}, "mean_difference": -0.0814, "mean_absolute_difference_as_percent_of_the_mean_size": 7.2, "mean_absolute_difference_in_changes_between_members_as_percent_of_their_mean_size": 7.2}, "r²SCAN+rVV10 against HSE06": {"on_each_member's_sign": {"agree": 3, "disagree": 0}, "on_each_pair's_order": {"agree": 3, "disagree": 0}, "mean_difference": -0.0833, "mean_absolute_difference_as_percent_of_the_mean_size": 16.7, "mean_absolute_difference_in_changes_between_members_as_percent_of_their_mean_size": 13.0}}}, {"quantity": "the acceptor level, at which it turns negative, in eV above the valence-band top", "methods_and_checks": ["Each member is one guest atom in a supercell at one k-point, corrected for the cell's size, and usually by a larger cell in r²SCAN, which in narrow gaps has four. With VASP its structures were searched for in PBEsol and relaxed in r²SCAN, with rVV10 where that is named. The hybrids HSE06 and DD-RSH-CAM, in our DFT code, start mainly from those and from each other's, and r²SCAN's levels are set against HSE06's band edges, so the three aren't independent. Spin–orbit coupling is left out. Where an element has several sites, members may be on different ones. A value that isn't settled is left out, and the members' own records have further doubts. On 104 measured levels r²SCAN was 14% of the gap off on average, which passed our mark. It missed on 3d metals on a site and in Ge. On 105 measured levels HSE06 was 13% of the gap off on average, which passed our mark. It missed on 3d metals on a site, on interstitials and in Ge. On 98 measured levels DD-RSH-CAM was 16% of the gap off on average, which passed our mark. It missed on 3d metals on a site, on interstitials, in Ge, on single acceptors, on interstitial hydrogen and on 3d metals. The tests of the method as it's run here weren't blind: the calculation, and our rules for which values count, were refined after results on those cases had been seen, though nothing was fitted to them. In earlier blind tests against measurement, all three passed our mark on hydrogen and missed it on single donors, and r²SCAN passed it on 3d metals and missed it on single acceptors. A level in the gap is never negative, so the tally of signs says nothing here."], "members": [{"member": "InN (P6_3mc)", "note": "None was found in each method."}, {"member": "InSb (F-43m)", "note": "None was found in each method."}, {"member": "InAs (F-43m)", "note": "None was found in HSE06 and DD-RSH-CAM. None is counted, though there may be one, in r²SCAN+rVV10."}, {"member": "In3AlAs4 (P-43m)", "r²SCAN+rVV10": 1.0, "HSE06": 0.95, "DD-RSH-CAM": 0.97}, {"member": "InP (F-43m)", "r²SCAN+rVV10": 1.08, "HSE06": 1.08, "DD-RSH-CAM": 1.13}, {"member": "In2O3 (Ia-3)", "note": "None was found in HSE06. None is counted, though there may be one, in r²SCAN. It isn't settled in DD-RSH-CAM."}, {"member": "ZnInGaO4 (R3m)", "note": "None was found in r²SCAN and HSE06. It isn't settled in DD-RSH-CAM. It has no larger supercell."}, {"member": "InAl3As4 (P-43m)", "r²SCAN": 1.21, "HSE06": 1.13, "DD-RSH-CAM": 1.13}, {"member": "InAlP2 (P-4m2)", "r²SCAN": 1.38, "HSE06": 1.34, "DD-RSH-CAM": 1.4}, {"member": "InAl3P4 (P-43m)", "r²SCAN": 1.48, "HSE06": 1.4, "DD-RSH-CAM": 1.44}, {"member": "InAl7N8 (Cm)", "r²SCAN": 3.1, "HSE06": 3.0, "DD-RSH-CAM": 3.39}], "agreement": {"margin": 0.05, "all methods": {"on_each_member's_sign": {"agree": 6, "disagree": 0}, "on_each_pair's_order": {"agree": 13, "disagree": 0, "too_close_to_tell": 2}}, "DD-RSH-CAM against HSE06": {"on_each_member's_sign": {"agree": 6, "disagree": 0}, "on_each_pair's_order": {"agree": 13, "disagree": 0, "too_close_to_tell": 2}, "mean_difference": 0.0933, "mean_absolute_difference_as_percent_of_the_mean_size": 6.3, "mean_absolute_difference_in_changes_between_members_as_percent_of_their_mean_size": 18.2}, "r²SCAN against HSE06": {"on_each_member's_sign": {"agree": 4, "disagree": 0}, "on_each_pair's_order": {"agree": 6, "disagree": 0}, "mean_difference": 0.075, "mean_absolute_difference_as_percent_of_the_mean_size": 4.4, "mean_absolute_difference_in_changes_between_members_as_percent_of_their_mean_size": 3.2}, "r²SCAN+rVV10 against HSE06": {"on_each_member's_sign": {"agree": 2, "disagree": 0}, "on_each_pair's_order": {"agree": 1, "disagree": 0}, "mean_difference": 0.025, "mean_absolute_difference_as_percent_of_the_mean_size": 2.5, "mean_absolute_difference_in_changes_between_members_as_percent_of_their_mean_size": 38.5}}}, {"quantity": "formation energy from the elements at 0 K, with the Fermi level in mid-gap, in eV", "methods_and_checks": ["The guest comes from its element at 0 K, and any atom that it replaces returns to its own, so no compound limits their chemical potentials. The Fermi level is in the middle of HSE06's gap, and each method has its own lowest charge there. The elements have r²SCAN's structures and magnetic orders in each method, but for weak moments and moves worth under 0.05 eV, and any change that r²SCAN found in a larger supercell is added in each. Unless it's noted otherwise, the r²SCAN and rev-vdW-DF2 values are VASP's, shifted by our DFT code's difference from it on single points in r²SCAN. The HSE06 value comes from the same code and supercells as its levels, with no dispersion forces. The rev-vdW-DF2 value comes from single points in VASP on r²SCAN's structures and spins, at each charge within 0.5 eV of the lowest in r²SCAN. HSE06's and rev-vdW-DF2's formation energies haven't been checked against measurements."], "members": [{"member": "InN (P6_3mc)", "note": "HSE06's value rests on elemental Ir, and a hybrid is poorly suited to a metal with partly filled d bands.", "r²SCAN": 1.64, "HSE06": 1.68, "rev-vdW-DF2": 1.45}, {"member": "InSb (F-43m)", "note": "The charge in mid-gap is +1 in r²SCAN+rVV10, 0 in HSE06, +1 in rev-vdW-DF2. HSE06's value rests on elemental Ir, and a hybrid is poorly suited to a metal with partly filled d bands.", "r²SCAN+rVV10": 1.99, "HSE06": 1.91, "rev-vdW-DF2": 1.54}, {"member": "InAs (F-43m)", "note": "HSE06's value rests on elemental Ir, and a hybrid is poorly suited to a metal with partly filled d bands.", "r²SCAN+rVV10": 2.14, "HSE06": 1.97, "rev-vdW-DF2": 1.62}, {"member": "In3AlAs4 (P-43m)", "note": "The charge in mid-gap is +1 in r²SCAN+rVV10, 0 in HSE06, +1 in rev-vdW-DF2. HSE06's value rests on elemental Ir, and a hybrid is poorly suited to a metal with partly filled d bands.", "r²SCAN+rVV10": 2.39, "HSE06": 2.08, "rev-vdW-DF2": 1.93}, {"member": "InP (F-43m)", "note": "The charge in mid-gap is +1 in r²SCAN+rVV10, +1 in HSE06, 0 in rev-vdW-DF2. HSE06's value rests on elemental Ir, and a hybrid is poorly suited to a metal with partly filled d bands.", "r²SCAN+rVV10": 2.0, "HSE06": 1.93, "rev-vdW-DF2": 1.61}, {"member": "In2O3 (Ia-3)", "note": "The charge in mid-gap is +2 in r²SCAN, +1 in HSE06, +2 in rev-vdW-DF2. HSE06's value rests on elemental Ir, and a hybrid is poorly suited to a metal with partly filled d bands.", "r²SCAN": 2.01, "HSE06": 1.78, "rev-vdW-DF2": 1.64}, {"member": "ZnInGaO4 (R3m)", "note": "HSE06's value rests on elemental Ir, and a hybrid is poorly suited to a metal with partly filled d bands. It has no larger supercell.", "r²SCAN": 2.68, "HSE06": 2.24, "rev-vdW-DF2": 2.35}, {"member": "InAl3As4 (P-43m)", "note": "HSE06's value rests on elemental Ir, and a hybrid is poorly suited to a metal with partly filled d bands.", "r²SCAN": 2.6, "HSE06": 2.37, "rev-vdW-DF2": 2.4}, {"member": "InAlP2 (P-4m2)", "note": "HSE06's value rests on elemental Ir, and a hybrid is poorly suited to a metal with partly filled d bands.", "r²SCAN": 1.92, "HSE06": 1.78, "rev-vdW-DF2": 1.62}, {"member": "InAl3P4 (P-43m)", "note": "HSE06's value rests on elemental Ir, and a hybrid is poorly suited to a metal with partly filled d bands.", "r²SCAN": 2.04, "HSE06": 1.89, "rev-vdW-DF2": 1.9}, {"member": "InAl7N8 (Cm)", "note": "HSE06's value rests on elemental Ir, and a hybrid is poorly suited to a metal with partly filled d bands.", "r²SCAN": 3.92, "HSE06": 3.76, "rev-vdW-DF2": 3.72}], "agreement": {"margin": 0.1, "all methods": {"on_each_member's_sign": {"agree": 11, "disagree": 0}, "on_each_pair's_order": {"agree": 36, "disagree": 0, "too_close_to_tell": 19}}, "rev-vdW-DF2 against HSE06": {"on_each_member's_sign": {"agree": 11, "disagree": 0}, "on_each_pair's_order": {"agree": 37, "disagree": 0, "too_close_to_tell": 18}, "mean_difference": -0.146, "mean_absolute_difference_as_percent_of_the_mean_size": 8.2, "mean_absolute_difference_in_changes_between_members_as_percent_of_their_mean_size": 36.4}, "r²SCAN against HSE06": {"on_each_member's_sign": {"agree": 7, "disagree": 0}, "on_each_pair's_order": {"agree": 16, "disagree": 0, "too_close_to_tell": 5}, "mean_difference": 0.187, "mean_absolute_difference_as_percent_of_the_mean_size": 9.0, "mean_absolute_difference_in_changes_between_members_as_percent_of_their_mean_size": 21.6}, "r²SCAN+rVV10 against HSE06": {"on_each_member's_sign": {"agree": 4, "disagree": 0}, "on_each_pair's_order": {"agree": 3, "disagree": 0, "too_close_to_tell": 3}, "mean_difference": 0.158, "mean_absolute_difference_as_percent_of_the_mean_size": 8.0, "mean_absolute_difference_in_changes_between_members_as_percent_of_their_mean_size": null}}}]}